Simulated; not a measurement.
{"formula": "Ni4(PO4)3", "space_group": "I-42d", "property": "magnetic ground state among collinear orders", "method": {"name": "r²SCAN+U (U = 2.4 eV on Ni)", "program": "dft", "known_error": "On oxides and halides with a U in our tests, it told rightly whether a magnet has a net moment or is an antiferromagnet in 158 of 184, missed measured ordered moments by 0.3 μB on average, and gave an order to 10 of 11 that really have none. Its competing phases and elements may have used any of our builds. Put on one zero, their energies agreed within 0.13 meV per atom in nine of ten, but about one magnetic run in fifty ended in another state."}, "notes": ["The moments are spins alone, and a site's is that within a sphere whose radius is about 0.4 of its atom's shortest bond.", "A label such as Ni1 counts that element's sites, in the structure's order.", "The polarisation is averaged over about 0.1 eV."], "caution": "Some of these results are doubtful; see the notes after them.", "structure": {"cell": {"a": 6.55, "c": 18.089}, "sites": [["Ni", "8c", 0, 0, 0.2265], ["Ni", "8d", 0.255, 0.25, 0.125], ["P", "4a", 0, 0, 0], ["P", "8d", 0.6507, 0.25, 0.125], ["O", "16e", 0.0027, 0.2046, 0.6891], ["O", "16e", 0.06, 0.1949, 0.043], ["O", "16e", 0.0608, 0.2242, 0.8543]], "relaxed_in": "r²SCAN+U (U = 2.4 eV on Ni)", "starting_structure": "a calculated one from the Materials Project"}, "values": {"magnetic_order": "ferromagnetic", "kind_of_order_is_decided_in_this_method": false, "net_moment_μB_per_formula_unit": 7.0, "magnetisation_T": 0.42, "site_moments_μB": {"Ni1": 1.7, "Ni2": 1.55, "O3": 0.04}, "spin_polarisation_at_fermi_level_percent": 100, "whole_band_gap_of_the_insulating_spin_eV": 4.05, "list_of_orders": [{"order": "parallel spins", "energy_meV_per_magnetic_atom": 0}, {"order": "spins opposed in 1/4 of the Ni1–Ni2 pairs at 2.97 Å, half of the Ni1–Ni1 pairs at 4.71 Å and half at 4.92 Å", "energy_meV_per_magnetic_atom": 6.9}, {"order": "spins opposed in half of the Ni1–Ni2 pairs at 2.97 Å, none of the Ni1–Ni1 pairs at 4.71 Å and all at 4.92 Å", "energy_meV_per_magnetic_atom": 9.0}, {"order": "spins opposed in all of the Ni1–Ni2 pairs at 2.97 Å, none of the Ni1–Ni1 pairs at 4.71 Å and none at 4.92 Å", "energy_meV_per_magnetic_atom": 18.6}]}, "ground_state": {"method": "r²SCAN+U", "program": "dft", "energy_above_hull_meV_per_atom": 42}, "notes_on_the_results": {"notes": ["By their coarse meshes of k-points, the list's energies can be several meV off.", "The magnetic order is undecided, since the lowest states are too close to rank with confidence. One of them has a net moment of 3.0 μB per formula unit, and the values are for another.", "This is the lowest state found from 13 collinear starts. The list's distances and energies, per Ni, are from rougher runs with fewer k-points, on the structure relaxed from parallel spins. With the two compared states relaxed and with the full k-points, the best other state (spins opposed in half of the Ni1–Ni2 pairs at 2.97 Å, all of Ni1–Ni1 at 4.71 Å and none at 4.92 Å) lies 2.0 meV per Ni higher. The list leaves out further states, from +9.1 up.", "The electrons with a U may settle in several states, and this is the lowest that a search found in this cell.", "The ground state's Fermi level lies about 0.2 eV below a gap of about 3.4 eV, with 2 holes between them for every 38 atoms. It is a half-metal, with its gap in the minority spin.", "The crystal comes out as a metal with its U, which suits insulators: a U favours moments, and an order of charges or orbitals that would open a gap can be missed."]}}